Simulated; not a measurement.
{"formula": "ZrTa5C6", "space_group": "C2/m", "property": "relaxed structure and formation energy", "method": {"name": "r²SCAN", "program": "dft", "known_error": "On alloys and other crystals with few anions or none in our tests, it missed measured formation enthalpies by 0.05 eV per atom and volumes by 1.5% on average. Its competing phases and elements may have used one too. Put on one zero, their energies agreed within 0.13 meV per atom in nine of ten, but about one magnetic run in fifty ended in another state."}, "notes": ["A learned potential took the relaxation's first steps, and DFT finished it. No distortion of lower symmetry was looked for, except any that an order of spins or orbitals brings, so the crystal may be unstable against one.", "The values with spin–orbit coupling rest on a further run, with no atom moved. All the others leave it out.", "The hull is built from a list of measured and predicted phases of these elements, in the same method. Most of those were relaxed by a learned potential and then loosely by DFT, which in a few left the potential's cell as it was.", "In our tests the cohesive energies of 22 transition metals missed by 0.4 eV per atom on average, and a compound carries its elements' errors in proportion.", "The states at the Fermi level are averaged over about 0.1 eV.", "A label such as Ta1 counts that element's sites, in the structure's order.", "The formation energy is relative to ω-Zr (lower in r²SCAN than its usual form), bcc Ta and graphite.", "Our list of phases has no other structure of this formula, so none was compared."], "values": {"formation_energy_eV_per_atom": -0.756, "energy_above_hull_meV_per_atom": 1, "cohesive_energy_eV_per_atom": 8.35, "band_gap_eV": 0.0, "states_at_fermi_level_per_eV_per_atom": 0.3, "unenhanced_sommerfeld_coefficient_mJ_per_K2_per_mol_of_atoms": 0.7, "density_g_per_cm3": 12.99, "volume_Å3_per_atom": 11.38, "magnetic_order": "none", "formation_energy_with_spin_orbit_eV_per_atom": -0.749, "band_gap_with_spin_orbit_eV": 0.0, "states_at_fermi_level_with_spin_orbit_per_eV_per_atom": 0.3, "dimensions_of_bonding": 3, "is_polar": false, "nearest_neighbours_Å": {"Ta–C": 2.21, "Zr–C": 2.28}, "neighbours": {"Zr": "6 C (2 at 2.28 and 4 at 2.29 Å) and 12 Ta at 3.18 Å [ZrC₆ octahedron]", "Ta1": "6 C (2 at 2.22 and 4 at 2.25 Å), 10 Ta (8 at 3.18 and 2 at 3.19 Å) and 2 Zr at 3.18 Å [TaC₆ octahedron]", "Ta2": "6 C (2 at 2.24 and 4 at 2.25 Å), 9 Ta at 3.18 Å and 3 Zr at 3.18 Å [TaC₆ octahedron]", "Ta3": "6 C (2 at 2.21 and 4 at 2.25 Å), 10 Ta (1 at 3.16, 6 at 3.18 and 3 at 3.19 Å) and 2 Zr at 3.18 Å [TaC₆ octahedron]", "C1": "5 Ta (1 at 2.22, 2 at 2.24 and 2 at 2.25 Å) and 1 Zr at 2.28 Å", "C2": "5 Ta (1 at 2.21 and 4 at 2.25 Å) and 1 Zr at 2.29 Å"}, "lowest_mixture_of_other_formulas": [{"formula": "TaC", "space_group": "Fm-3m", "share_of_atoms": 0.667, "formation_energy_eV_per_atom": -0.688, "structure_is_from": "the Materials Project"}, {"formula": "ZrTaC2", "space_group": "R-3m", "share_of_atoms": 0.333, "formation_energy_eV_per_atom": -0.897, "structure_is_from": "the Materials Project"}], "energy_above_that_mixture_meV_per_atom": 1}, "structure": {"cell": {"a": 5.508, "b": 9.543, "c": 5.509, "beta": 109.46}, "sites": [["Zr", "2a", 0, 0, 0], ["Ta", "2d", 0, 0.5, 0.5], ["Ta", "4g", 0, 0.3332, 0], ["Ta", "4h", 0, 0.1657, 0.5], ["C", "4i", 0.2552, 0, 0.7479], ["C", "8j", 0.2454, 0.3304, 0.7447]], "relaxed_in": "r²SCAN", "before_relaxation": {"source": "a calculated one from the Alexandria database", "space_group": "C2/m", "cell": {"a": 5.538, "b": 9.58, "c": 5.531, "beta": 109.6}, "sites": [["Zr", "2a", 0, 0, 0], ["Ta", "2d", 0, 0.5, 0.5], ["Ta", "4g", 0, 0.3331, 0], ["Ta", "4h", 0, 0.1655, 0.5], ["C", "4i", 0.2556, 0, 0.7475], ["C", "8j", 0.2452, 0.3301, 0.7445]]}}, "notes_on_the_results": {"notes": ["The relaxed crystal is itself among the listed phases, one from Alexandria.", "No lower state came from starting with parallel spins."]}, "run_times": {"relaxation_and_ground_state": ["The learned potential PET-MAD, first guess at the structure, which DFT may not use (12 atoms): 12 s on 4 vCPUs (Intel Xeon).", "r²SCAN single point, 5 runs (12 atoms): from 8 s (4×4×4 k-mesh, spin-polarised) to 39 s (9×9×9 k-mesh) on 4 vCPUs (Intel Xeon), summing to 1.8 min.", "r²SCAN relaxation, 2 runs (12 atoms): 44 s (256 k-points, 5 steps) and 46 s (9×9×9 k-mesh, 4 steps) on 4 vCPUs (Intel Xeon).", "r²SCAN single point with band energies (12 atoms, 288 k-points, bands at 476 k-points): 50 s on 4 vCPUs (Intel Xeon 6975P-C).", "r²SCAN single point with density of states (12 atoms, 135 k-points, 1,080-point k-mesh for the density of states): 24 s on 4 vCPUs (Intel Xeon 6975P-C).", "r²SCAN+SOC single point with density of states (12 atoms, 135 k-points, 1,080-point k-mesh for the density of states): 4 s on one H100 GPU.", "Together these used 19 vCPU-minutes and 4 s of an H100."]}}